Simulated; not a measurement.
{"material": "amorphous SiO₂/largely crystalline HfO₂ with an oxide layer of 75% Ac and 25% Ga", "family": "dipole layers between amorphous silica and largely crystalline hafnia", "design": {"dopant": "Ac", "codopant": "Ga", "share": 25}, "added_cations_1e14_per_cm2": {"Ac": 5.44, "Ga": 1.81}, "method": "Learned potentials made this structure. NEP89 quenched the two films, and PET-MAD relaxed them, and then, with every mass set to 25 u, melted the middle of the stack at 5000 K, held it at 3200 K for 4.5 ps, cooled it to 1400 K in 9 ps and then to 100 K, and relaxed it. r²SCAN at 500 eV (PAW, Γ point, dipole correction) then relaxed it for up to 12 steps, towards 0.12 eV/Å. Atoms tagged 0 stayed where the potentials put them, and those tagged 2 moved as one body. The undoped stacks' and crystalline oxides' values were calculated beforehand in the DFT code, with the same PAW files. A threshold shift is the vacuum step of a blank, which is the same stack with a layer of HfO₂, less this stack's.", "check_against_measurements": "This method missed its check: for six elements, differences between mean shifts were 0.32 V off, where 0.25 was allowed and predicting no change gives 0.44. That supports a large change's direction, and not its size. The other quantities are unchecked. No measured shift was compared for Ac. No measured shift was compared for Ga.", "limits": "There is no silicon channel, gate metal or fixed charge, and the layer was put at the interface by hand. The potentials have no explicit long-range electrostatics. PET-MAD's energies favour large dipoles more than r²SCAN's do, so it probably exaggerates differences between layers. The slab's free faces can set its gap. The melt's height is fixed by an assumed volume for each oxide, which the added thickness mostly repeats.", "note": "This is one small glass. Its step scatters from glass to glass by 0.6 to 1.2 V, depending on the layer, so only the mean of many is a prediction. A state's shares are as the DFT code divides it among the atoms, and another division would give other shares.", "zero_of_the_shifts": "The blank only adds HfO₂ to HfO₂, which should shift nothing, yet its vacuum step lies 0.26 ± 0.05 V from that of the stack with no layer, for an unknown cause. So the zero of these shifts is unsure by about that much, and those from the blank were mostly more negative than the measured ones.", "threshold_shift_of_all_cells_V": {"mean": -0.491, "standard_error": 0.072, "cells": 126, "mean_from_the_stack_with_no_layer": -0.238}, "r2SCAN": {"vacuum_step_hafnia_less_silica_eV": 0.35, "slab_gap_eV": 3.714, "highest_filled_state_shares": {"O": 0.95, "Si": 0.0, "Hf": 0.04, "Ac": 0.0, "Ga": 0.0}, "lowest_empty_state_shares": {"O": 0.7, "Si": 0.21, "Hf": 0.01, "Ac": 0.05, "Ga": 0.02}, "threshold_shift_V": -1.147, "largest_force_left_eV_per_angstrom": 0.777, "dopants": {"Ac": {"effective_coordination_number": 5.92, "oxygen_bond_angstrom": 2.556, "share_of_its_oxygens_on_Si": 0.28, "share_of_its_oxygens_on_Hf": 0.66}, "Ga": {"effective_coordination_number": 3.9, "oxygen_bond_angstrom": 1.838, "share_of_its_oxygens_on_Si": 0.14, "share_of_its_oxygens_on_Hf": 0.57}}, "Si_O_Si_bridges": 45, "oxygens_on_one_Si": 6, "O_O_bonds": 0}, "structure_from_the_learned_potentials": {"cell_angstrom": [10.5, 10.5, 29.0], "elements": "O Si O O Si O O O Si O O O Si Si O O Si O O Si Si Si O O O O O O O Si Si O O Si O Si Si O Si O O O O O O O Si O O Si O Si O Si O Si O O O Si O O O Si O O Si Si O O O O O O Hf O O Hf O Hf O Hf O O Hf O O O O O O Hf O O Hf Hf O O Hf O Hf O O O O O O Hf Hf Hf O Hf O Hf Hf O Hf O O O O Hf O O O Hf Hf O O Hf O O O Hf O O Hf O O O Hf O O O O Ac O O Ac Ga O O O O O Ac O O O Ac O Ac Ac Ga", "tags": "11101001111001111000000001101101110011010000100011111010011010010000101122212222121121212211212111112211211111222112112211221221122212111222122111111111111111111111", "positions_angstrom": [[0.64, 8.81, 12.192], [9.833, 9.75, 11.838], [5.999, 6.186, 8.887], [5.727, 4.44, 7.138], [4.425, 8.153, 13.488], [9.86, 3.636, 5.738], [4.069, 10.345, 7.476], [7.386, 8.006, 10.332], [0.865, 1.794, 11.626], [6.918, 3.894, 9.522], [5.606, 8.594, 12.338], [3.89, 1.062, 5.134], [5.192, 7.603, 5.922], [5.598, 2.095, 10.739], [0.751, 5.12, 10.056], [3.19, 5.814, 9.018], [1.605, 6.204, 9.171], [2.062, 2.992, 5.487], [9.553, 6.292, 5.896], [6.739, 4.906, 8.295], [4.602, 10.347, 5.931], [10.162, 10.208, 6.364], [0.714, 2.523, 7.674], [4.682, 3.587, 5.05], [3.867, 2.398, 7.393], [8.614, 9.43, 12.812], [2.359, 1.416, 12.118], [0.279, 1.008, 5.566], [8.904, 2.214, 9.111], [8.455, 8.656, 9.239], [3.622, 2.554, 5.773], [1.661, 7.499, 10.186], [4.728, 3.356, 11.128], [5.947, 7.574, 11.017], [6.201, 0.14, 6.099], [4.479, 6.776, 8.766], [2.046, 8.315, 11.54], [0.691, 1.568, 10.047], [4.22, 1.172, 8.418], [3.176, 1.08, 9.634], [7.399, 4.626, 5.162], [4.439, 8.884, 5.224], [8.222, 4.952, 7.609], [5.248, 6.187, 5.127], [5.609, 1.508, 9.197], [1.017, 6.368, 7.603], [5.783, 4.693, 5.545], [9.318, 7.638, 8.232], [10.352, 5.718, 12.62], [10.495, 4.64, 11.434], [2.938, 9.578, 11.162], [3.365, 0.598, 11.158], [10.237, 0.803, 12.238], [8.778, 4.847, 6.062], [4.919, 0.829, 11.634], [7.301, 9.563, 6.602], [8.658, 9.953, 5.823], [0.781, 3.351, 12.051], [3.06, 7.61, 12.65], [10.303, 7.266, 6.987], [7.192, 2.094, 11.22], [10.142, 0.188, 7.918], [4.367, 7.405, 7.292], [8.093, 3.052, 10.219], [7.586, 9.566, 8.204], [0.325, 8.695, 6.334], [10.347, 1.604, 8.685], [0.586, 2.57, 6.059], [9.019, 4.074, 11.05], [6.732, 8.081, 6.199], [9.444, 9.482, 10.262], [4.654, 7.803, 10.028], [8.713, 9.316, 21.936], [5.214, 6.593, 22.135], [1.715, 8.068, 23.521], [3.552, 0.147, 20.313], [3.456, 1.672, 23.944], [10.46, 0.231, 22.414], [5.207, 4.064, 21.938], [10.461, 5.48, 22.422], [3.464, 7.88, 16.59], [5.216, 8.067, 23.525], [3.526, 5.176, 20.21], [0.623, 8.4, 18.233], [6.962, 0.229, 22.422], [7.38, 8.942, 15.054], [6.96, 1.669, 23.95], [8.082, 2.199, 19.165], [10.464, 9.363, 23.888], [1.712, 6.593, 22.133], [7.064, 4.976, 20.198], [8.79, 3.891, 19.75], [1.71, 1.344, 22.129], [3.889, 1.421, 16.626], [8.708, 2.816, 23.526], [1.759, 9.494, 19.66], [2.27, 0.134, 18.076], [3.217, 3.863, 16.207], [7.881, 1.527, 17.291], [9.554, 1.405, 16.289], [1.708, 2.815, 23.522], [6.967, 9.363, 23.898], [2.202, 5.788, 14.751], [7.283, 3.455, 16.664], [3.463, 6.923, 23.944], [5.259, 2.968, 18.528], [4.945, 5.384, 17.258], [5.295, 5.022, 19.293], [4.064, 1.32, 18.705], [3.271, 9.901, 16.336], [10.46, 1.668, 23.946], [3.462, 5.48, 22.42], [8.713, 6.594, 22.134], [2.981, 5.854, 16.598], [1.731, 4.21, 19.791], [8.711, 1.346, 22.132], [10.256, 6.643, 18.725], [7.564, 6.121, 15.609], [3.466, 9.365, 23.896], [10.465, 6.921, 23.949], [2.621, 2.667, 18.987], [8.624, 9.615, 19.747], [5.219, 9.314, 21.94], [5.212, 1.342, 22.136], [5.677, 7.131, 19.157], [8.715, 8.067, 23.522], [6.961, 5.479, 22.423], [0.11, 3.229, 19.032], [3.131, 8.108, 19.848], [3.461, 0.23, 22.419], [6.951, 4.111, 23.899], [1.718, 9.314, 21.935], [10.448, 10.386, 20.256], [5.208, 2.817, 23.524], [8.293, 10.04, 17.794], [0.003, 5.463, 20.315], [4.969, 8.85, 19.888], [8.702, 4.066, 21.941], [6.965, 6.919, 23.95], [1.708, 4.064, 21.939], [5.183, 3.111, 16.269], [10.453, 4.111, 23.895], [3.457, 4.114, 23.896], [1.586, 10.399, 15.536], [8.99, 5.23, 18.063], [6.111, 7.693, 16.754], [6.359, 1.181, 16.017], [5.0, 6.902, 14.314], [6.568, 0.273, 13.842], [8.521, 4.749, 16.308], [10.151, 4.384, 15.486], [4.328, 9.51, 14.409], [4.893, 9.869, 18.097], [5.339, 3.321, 14.312], [1.594, 5.524, 18.063], [8.03, 7.087, 13.536], [10.074, 7.32, 14.902], [8.746, 7.707, 19.367], [6.069, 6.165, 11.777], [9.986, 9.412, 16.008], [6.794, 10.15, 20.279], [4.268, 4.79, 12.936], [1.202, 2.457, 16.804], [0.414, 5.75, 14.485]]}, "structure_after_r2SCAN": {"cell_angstrom": [10.5, 10.5, 29.0], "elements": "O Si O O Si O O O Si O O O Si Si O O Si O O Si Si Si O O O O O O O Si Si O O Si O Si Si O Si O O O O O O O Si O O Si O Si O Si O Si O O O Si O O O Si O O Si Si O O O O O O Hf O O Hf O Hf O Hf O O Hf O O O O O O Hf O O Hf Hf O O Hf O Hf O O O O O O Hf Hf Hf O Hf O Hf Hf O Hf O O O O Hf O O O Hf Hf O O Hf O O O Hf O O Hf O O O Hf O O O O Ac O O Ac Ga O O O O O Ac O O O Ac O Ac Ac Ga", "tags": "11101001111001111000000001101101110011010000100011111010011010010000101122212222121121212211212111112211211111222112112211221221122212111222122111111111111111111111", "positions_angstrom": [[0.629, 8.589, 12.137], [9.872, 9.604, 11.859], [6.016, 6.21, 8.84], [5.727, 4.44, 7.138], [4.384, 7.736, 13.309], [9.86, 3.636, 5.738], [4.069, 10.345, 7.476], [7.414, 7.98, 10.275], [0.892, 1.709, 11.619], [6.903, 3.861, 9.477], [5.609, 8.309, 12.271], [3.89, 1.062, 5.134], [5.192, 7.603, 5.922], [5.637, 1.951, 10.679], [0.789, 5.134, 10.108], [3.208, 5.779, 8.984], [1.622, 6.179, 9.146], [2.062, 2.992, 5.487], [9.553, 6.292, 5.896], [6.739, 4.906, 8.295], [4.602, 10.347, 5.931], [10.162, 10.208, 6.364], [0.714, 2.523, 7.674], [4.682, 3.587, 5.05], [3.867, 2.398, 7.393], [8.705, 9.214, 12.856], [2.424, 1.41, 12.084], [0.279, 1.008, 5.566], [8.894, 2.208, 9.035], [8.472, 8.663, 9.234], [3.622, 2.554, 5.773], [1.663, 7.551, 10.012], [4.692, 3.17, 10.969], [5.985, 7.432, 10.89], [6.201, 0.14, 6.099], [4.479, 6.776, 8.766], [2.046, 8.196, 11.461], [0.688, 1.546, 10.036], [4.22, 1.172, 8.418], [3.168, 1.008, 9.609], [7.399, 4.626, 5.162], [4.439, 8.884, 5.224], [8.222, 4.952, 7.609], [5.248, 6.187, 5.127], [5.655, 1.415, 9.116], [1.017, 6.368, 7.603], [5.783, 4.693, 5.545], [9.318, 7.638, 8.232], [10.245, 5.576, 12.678], [10.485, 4.572, 11.433], [2.885, 9.528, 11.211], [3.388, 0.517, 11.131], [10.341, 0.646, 12.229], [8.778, 4.847, 6.062], [4.974, 0.638, 11.503], [7.301, 9.563, 6.602], [8.658, 9.953, 5.823], [0.766, 3.272, 12.025], [3.036, 7.314, 12.413], [10.303, 7.266, 6.987], [7.226, 2.008, 11.133], [10.142, 0.188, 7.918], [4.367, 7.405, 7.292], [8.078, 3.016, 10.163], [7.586, 9.566, 8.204], [0.325, 8.695, 6.334], [10.347, 1.604, 8.685], [0.586, 2.57, 6.059], [9.026, 4.037, 10.963], [6.732, 8.081, 6.199], [9.456, 9.474, 10.26], [4.668, 7.819, 9.975], [8.403, 8.646, 21.423], [4.904, 5.923, 21.622], [1.405, 7.398, 23.008], [3.245, -0.477, 19.851], [3.146, 1.002, 23.432], [10.151, -0.439, 21.902], [4.897, 3.394, 21.425], [10.151, 4.81, 21.909], [3.31, 7.244, 16.245], [4.906, 7.397, 23.012], [3.184, 4.552, 19.748], [0.331, 7.791, 17.878], [6.652, -0.441, 21.909], [7.345, 8.246, 14.852], [6.65, 0.999, 23.437], [7.708, 1.654, 18.837], [10.154, 8.693, 23.375], [1.402, 5.923, 21.62], [6.777, 4.401, 19.779], [8.508, 3.332, 19.271], [1.401, 0.674, 21.616], [3.58, 0.882, 16.236], [8.398, 2.146, 23.013], [1.43, 8.852, 19.205], [1.966, -0.453, 17.655], [3.288, 3.41, 15.393], [7.698, 0.898, 17.031], [9.327, 0.787, 15.912], [1.398, 2.145, 23.009], [6.657, 8.693, 23.385], [1.998, 5.357, 14.448], [7.076, 2.703, 16.137], [3.154, 6.253, 23.432], [5.002, 2.34, 18.171], [4.788, 4.698, 16.911], [4.998, 4.344, 18.945], [3.755, 0.735, 18.298], [3.112, 9.259, 16.006], [10.15, 0.998, 23.433], [3.152, 4.81, 21.907], [8.403, 5.924, 21.621], [2.884, 5.278, 16.24], [1.375, 3.63, 19.265], [8.401, 0.676, 21.62], [9.927, 5.953, 17.806], [7.284, 5.221, 14.881], [3.156, 8.696, 23.383], [10.155, 6.251, 23.436], [2.348, 2.14, 18.422], [8.346, 8.75, 19.268], [4.909, 8.644, 21.427], [4.902, 0.672, 21.623], [5.348, 6.475, 18.784], [8.405, 7.397, 23.01], [6.651, 4.809, 21.91], [-0.195, 2.535, 18.656], [2.815, 7.477, 19.365], [3.151, -0.44, 21.906], [6.642, 3.442, 23.386], [1.408, 8.644, 21.422], [10.102, 9.68, 19.79], [4.898, 2.147, 23.011], [8.141, 9.466, 17.426], [-0.32, 4.961, 19.655], [4.635, 8.201, 19.403], [8.392, 3.396, 21.428], [6.656, 6.249, 23.437], [1.398, 3.394, 21.426], [5.028, 2.392, 15.918], [10.144, 3.441, 23.382], [3.147, 3.444, 23.383], [1.43, 9.792, 15.132], [8.583, 4.408, 17.511], [6.17, 6.888, 16.49], [6.066, 0.452, 15.95], [4.893, 6.421, 14.057], [6.473, -0.081, 13.716], [8.29, 3.974, 15.72], [9.97, 3.556, 15.001], [4.242, 9.065, 14.226], [4.562, 9.264, 17.655], [5.307, 2.314, 13.952], [1.332, 4.814, 17.45], [7.887, 6.616, 13.218], [9.87, 6.284, 15.711], [8.292, 6.952, 18.399], [6.212, 5.987, 11.518], [9.77, 8.832, 15.675], [6.542, 9.406, 19.754], [4.118, 4.19, 13.035], [1.037, 1.73, 16.237], [0.218, 5.138, 14.533]]}, "run_times": ["melt and quench of 2 cells with the learned potential PET-MAD, 64 runs (164 atoms): 3,773 to 7,438 s each on 4 vCPUs (AMD EPYC).", "r²SCAN relaxation, 128 runs (164 atoms): 340 to 8,489 s each on 16 vCPUs (AMD EPYC, Intel Xeon).", "HSE06 single point, 4 runs (164 atoms): 819 to 1,460 s each on 16 vCPUs (AMD EPYC)."]}